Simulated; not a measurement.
{"formula": "YB6", "space_group": "Pm-3m", "property": "the elastic constants, and the bulk, shear and Young's moduli", "method": {"name": "small strains, starting from the crystal as relaxed in revTPSS", "program": "VASP 6.6.1", "run_in": "revTPSS", "as_run": ["VASP strained the relaxed crystal, in revTPSS."], "in_general": "The cell is strained slightly along each independent direction, its atoms are relaxed, and the elastic constants are read from the stresses, in the ground state's own method and magnetic order. The moduli are Hill's means for a dense polycrystal at 0 K. They say how a perfect crystal gives at first, and nothing of when it yields or breaks. Our DFT code, VASP or ABINIT gives the forces and stresses, and our own scripts fit the constants to them. Outside our DFT code they also relax the atoms, and they correct VASP's stress for its cutoff."}, "notes": ["VASP strained the relaxed crystal, in revTPSS."], "caution": "Some of these results are doubtful; see the notes after them.", "structure": {"cell": {"a": 4.081}, "sites": [["Y", "1a", 0, 0, 0], ["B", "6f", 0.1986, 0.5, 0.5]], "relaxed_in": "revTPSS", "starting_structure": "a calculated one from the Materials Project"}, "values": {"bulk_modulus_in_GPa": 177, "shear_modulus_in_GPa": 82, "Young's_modulus_in_GPa": 213}, "notes_on_the_results": {"notes": ["Elastic constants in GPa (atoms relaxed under strains of about 2%): C₁₁ = 473, C₁₂ = 28.7, C₄₄ = 35.8.", "A polycrystal, by Hill's mean: bulk modulus 177 GPa, shear modulus 82.1 GPa, Young's modulus 213 GPa, Poisson's ratio 0.30. The crystal is so anisotropic that the mean is only a rough guide, since Reuss's and Voigt's bounds put the shear modulus between 53.8 and 110 GPa."]}, "run_times": {"this_calculation": ["The learned potential PET-OMat, finite-difference Hessian to precondition DFT's relaxation, 2 runs (7 atoms): 13 to 14 s each on 4 vCPUs (AMD EPYC).", "VASP, revTPSS relaxation in a fixed cell for the elastic constants, 2 runs (7 atoms, 17×17×17 k-mesh, 3 steps): 5.7 to 7.3 min each on 16 vCPUs.", "Together these used 3.5 vCPU-hours."]}}